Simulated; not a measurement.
{"formula": "LiNbO3", "space_group": "R3c", "property": "point defect", "of": {"defect": "Mg on Li's site"}, "method": {"name": "r²SCAN supercell at one k-point, searched from several starting structures in PBEsol, corrected for its size, and set against HSE06's band edges, with the energies of the states that are stable or nearly so from a larger supercell of 190 atoms", "program": "VASP 6.6.1, with our DFT code for the band edges and the permittivity, and pydefect 0.10.1 for the correction", "known_error": "Twenty donors' levels were 0.15 eV from measured ones on average, but the seven deeper than 0.1 eV were 0.4 off and the worst 1.4; formation energies were 0.5 eV off for Schottky and Frenkel pairs, nearly all in halides, and a like calculation of neutral oxygen vacancies was 0.8 eV off; those tests had no larger supercell."}, "notes": ["Charges from +1 to −1 were calculated, in a supercell of 80 atoms whose images lie 10.3 Å apart. There, at one mean-value k-point, away from Γ, VASP relaxed ten defect structures with PBEsol, and then, with r²SCAN, the best at each charge that the defect held. A relaxation stops, often at its first step in the second functional, once it is predicted to gain under 4 meV more in the first or 8 meV in the second, and that gain is counted. One that runs out of steps may have up to 50 meV left. The size correction (after Kumagai and Oba) uses a static permittivity of 24 to 39 by axis.", "Only the nearest neighbours are listed, so longer bonds may be left out. In such a compound of Nb, HSE06's gap may be too wide as well as too narrow, and the levels' depths err with it. The edges' error also passes into the formation energies of charged states, and of those with a shallow or localised carrier.", "The remaining notes are on the crystal's structure and ground state.", "In a wide-gap oxide of Ti, V, Nb, Ta, Mo or W, the gap in r²SCAN is typically 0 to 15% below the measured edge of absorption, by our tests."], "caution": "Some of these results are doubtful; see the notes after them.", "values": {"host_band_gap_eV": 5.03, "stable_charges": [1], "further_charges_may_be_stable": true, "transition_levels": [], "formation_energy_with_fermi_level_at_valence_band_top_eV": {"+1": -3.94}, "formation_energy_with_fermi_level_in_mid_gap_eV": -1.43, "growth_for_these_energies": {"favours_the_defect": "most", "chemical_potentials_from_elements_at_0_K_eV": {"Mg": -2.47, "Li": -1.75}, "in_equilibrium_with": ["solid LiNbO₂ from the Materials Project", "solid Mg₄Nb₂O₉ from the Materials Project", "solid MgNb₂O₆ from the Materials Project"]}}, "structure": {"cell": {"a": 5.137, "c": 13.885}, "sites": [["Li", "6a", 0, 0, 0], ["Nb", "6a", 0, 0, 0.2178], ["O", "18b", 0.0448, 0.3436, 0.2808]], "relaxed_in": "r²SCAN", "starting_structure": "a measured one from the Crystallography Open Database"}, "ground_state": {"method": "r²SCAN", "program": "our DFT code", "energy_above_hull_meV_per_atom": 0, "magnetic_order": "none"}, "notes_on_the_results": {"notes": ["Aligned by the mean electrostatic potential, HSE06's valence-band top lies 0.72 eV below r²SCAN's, and its conduction-band bottom 0.37 eV above r²SCAN's, whose gap is 3.94 eV with the supercell's settings. Unless it is said below, a deep level stays put while those edges move, so its depth changes by that edge's shift.", "With r²SCAN, VASP also relaxed the states that are stable or nearly so in a larger supercell, of 190 atoms whose images lie 13.7 Å apart, and corrected them likewise. That changed their energies by −0.01 eV at +1 and +0.04 eV at 0 with the electron trapped. The results include those changes, while the structures, the relaxation that follows a capture and any other state's energy are the first cell's. Counting from the valence-band top, the first cell alone gave (+1/0) at 4.59 eV. Not all of that is settled.", "It isn't known whether the defect can turn negative.", "At a charge of +1, it has 6 O at 2.02 to 2.14 Å, where Li had 6 O at 2.05 to 2.24 Å. At a charge of 0 the defect has the localised electron. 47% of its orbital is on one Nb, with 22% in all on two more Nb nearby. The first Nb's 6 bonds to O, of 1.89 to 2.18 Å, change by between −0.05 and +0.10 Å.", "The following capture's numbers are only for information, and aren't settled, since the energy of one of its two charges isn't. At a charge of 0 the defect can capture a hole from the valence-band top, which frees 4.64 eV. The atoms then move, by 1.7 amu^½ Å in mass-weighted distance, and give 0.64 eV to phonons, so the emission peaks at 4.00 eV. Of that relaxation, 0.28 eV is the correction for the cell's size, mostly for the ions' polarisation beyond it. The motion and its forces are only those within the cell. By the forces that set off that motion, the phonons' mean energy is 76 meV, and so the Huang–Rhys factor is 8.5. That makes the band 0.52 eV wide at half its height in the cold, and 0.55 eV at 300 K. The two states' parabolas cross 6.2 eV up, which is the classical barrier to capture without light. Any error in HSE06's gap passes into these energies.", "An electron traps itself beside it by 0.39 eV, and in the perfect crystal by 0.37 eV, so the defect hardly binds it, and the energy and levels at a charge of 0 aren't counted.", "These numbers aren't settled, and are only for information. With the Fermi level at the valence-band top, the formation energy came out at 0.70 eV at a charge of 0. A localised carrier's energy is from an orbital of the distorted cell without it, and moves with its band edge from r²SCAN to HSE06. Counted from the valence-band top, the runs put the level (+1/0) at 4.64 eV.", "O₂ is taken as no richer than at 1000 K and 1 bar, and all else is at 0 K. With the Fermi level less than 3.94 eV above the valence-band top its energy is below zero, so it would form until it had pushed the Fermi level back."]}, "run_times": {"this_property": ["Our DFT code, r²SCAN single point (10 atoms, 108 k-points): 6 s on 4 vCPUs (AMD EPYC).", "Our DFT code, HSE06 single point with band energies (10 atoms, 4×4×4 k-mesh, bands at 5 k-points): 23 s on 16 vCPUs (AMD EPYC).", "Our DFT code, r²SCAN single point with band energies (10 atoms, 6×6×6 k-mesh, bands at 4 k-points): 8 s on 4 vCPUs (AMD EPYC).", "Our DFT code, r²SCAN DFPT Γ-point phonons, permittivity and Born charges with their ground state (10 atoms, 108 k-points, 108-point k-mesh for the density and further k-points of its own for the field's response): 26 s on 4 vCPUs (AMD EPYC 9R45).", "pydefect, finite-size charge corrections, 16 runs: 2 to 4 s each on 4 vCPUs, summing to 38 s.", "Its runs, timed or not, include those on the perfect crystal, and any on an element, but not those behind its hull of competing phases."]}}